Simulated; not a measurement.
{"formula": "LaScIrO6", "space_group": "P-31c", "property": "electric field gradients and quadrupole couplings", "method": {"name": "r²SCAN", "program": "dft", "known_error": "These runs use the DFT code's usual PAW data, as the ground state did."}, "notes": ["The gradients are for atoms at rest. Vzz is the tensor's principal value of largest size. A coupling is the size of eQVzz/h, for the isotope's tabulated quadrupole moment Q (Stone, IAEA, INDC(NDS)-0833, 2021).", "Spin–orbit coupling is left out, which can move the gradients at and beside Ir. In our tests it moved some heavy elements' by next to nothing, and Bi's in Bi₂Se₃ by over half.", "The gradients are those of the magnetic state, whose order, uneven filling of the orbitals or slight distortion can give a site a gradient or an asymmetry that the structure's symmetry forbids. Where it makes a site's atoms differ, the largest is given. An NQR line leaves out the hyperfine field of that order, which would split it.", "The gradient at Ir depends on how its open d shell is filled, which spin–orbit coupling, left out here, can change. In our tests on four salts of Fe with nearly degenerate d orbitals, the splittings were mostly 1.6 to 3 times too large.", "The remaining notes are on the crystal's structure and ground state.", "With spin–orbit coupling a gap in r²SCAN is usually too narrow, so it needn't be nearer the real one than the gap without.", "The magnetic orders were compared without spin–orbit coupling, which is strong on Ir, and can change which is lowest.", "r²SCAN can choose the wrong magnetic order, or give one to a crystal that really has none."], "caution": "The crystal's structure or ground state is in some doubt; see the notes after the results.", "values": {"sites": {"La": {"Vzz_1e21_V_per_m2": -7.51, "asymmetry": 0.06, "isotope": "139La", "quadrupole_coupling_size_MHz": 37.4, "highest_NQR_line_MHz": 8.01}, "Sc": {"Vzz_1e21_V_per_m2": 1.65, "asymmetry": 0.08, "isotope": "45Sc", "quadrupole_coupling_size_MHz": 8.78, "highest_NQR_line_MHz": 1.88}, "Ir": {"Vzz_1e21_V_per_m2": -0.5, "asymmetry": 0.42, "Vzz_axis": "at right angles to c", "isotope": "191Ir", "quadrupole_coupling_size_MHz": 9.79, "highest_NQR_line_MHz": 5.04}, "O": {"Vzz_1e21_V_per_m2": 7.48, "asymmetry": 0.13, "isotope": "17O", "quadrupole_coupling_size_MHz": 4.63, "highest_NQR_line_MHz": 1.39}}}, "structure": {"cell": {"a": 5.294, "c": 10.319}, "sites": [["La", "2b", 0, 0, 0], ["Sc", "2c", "1/3", "2/3", 0.25], ["Ir", "2d", "2/3", "1/3", 0.25], ["O", "12i", 0.0238, 0.3765, 0.6442]], "relaxed_in": "r²SCAN", "starting_structure": "a calculated one from the Alexandria database"}, "ground_state": {"method": "r²SCAN", "program": "dft", "energy_above_hull_meV_per_atom": 20, "magnetic_order": "antiferromagnetic", "kind_of_order_is_decided_in_this_method": null}, "notes_on_the_results": {"notes": ["By Löwdin's projections in the DFT code, Ir's d orbitals hold 6.52 electrons, and dxy + dx²−y² − (dxz + dyz)/2 − dz² is +0.01, with z along the axis of Vzz. These counts move charge from anions to cations, so they compare only between sites with like neighbours, and to about 0.03 electron. A positive imbalance makes Vzz more positive, but uneven p orbitals, which aren't counted, often outweigh it.", "The gradient at Ir is less sure than the known error says.", "The remaining notes are on the crystal's structure and ground state.", "The magnetic order is undecided, since the states that were compared may fill their orbitals differently.", "The ground state's band edges weren't searched for again with spin–orbit coupling, so its gap with that may be too wide.", "Without a U, the gap in r²SCAN of a compound with moments on an open d shell can be several times too narrow.", "We don't give a verdict on whether the magnetic order is decided, which is in doubt."]}, "run_times": {"this_property": ["r²SCAN single point with electric field gradients (36 atoms, 90 k-points, spin-polarised): 32 s on 16 vCPUs (AMD EPYC).", "r²SCAN single point (36 atoms, 90 k-points, spin-polarised): 40 s on 16 vCPUs (AMD EPYC).", "Together these used 19 vCPU-minutes."]}}